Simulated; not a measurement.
{"formula": "Fe3Si", "space_group": "Fm-3m", "property": "optical response and colour of a metal", "method": {"name": "r²SCAN", "program": "dft", "known_error": "In our tests on 21 metals, its reflectance near 633 nm missed the measured one by 4 percentage points in the median, but by 19 to 28 in copper, TiN and AuAl₂, and in an earlier test by 38 in VN."}, "notes": ["The spectrum is that of independent particles, without local fields or spin–orbit coupling. The free electrons' damping isn't calculated, but taken as 0.1 eV. The transitions between bands are smeared by 0.1 eV, and their lifetimes, which would smooth peaks and dips, are left out.", "A reflectance is a flat surface's at normal incidence, and the colour is that of its mirror reflection in daylight. They and ε are means over polarisations. The film is free-standing and has that mean ε, and the sunlight is AM1.5G. The sphere is far smaller than the wavelength, and a value for a range is a mean over photon energy.", "These are the figures of the magnetic order that is given, and can change much with that order. The plasma energy and colour can be far off if the moments are false.", "The lowest plasmon is taken as the first energy at which ε₁ rises through zero with an ε₂ under 2, or under 5 if that zero is sharp. The strongest peak of energy loss can lie far higher. Over 8 eV ε₁ often grazes zero, so the plasmon can be many eV wide, and another zero could have counted. Its energy hasn't been tested against measurement.", "The remaining notes are on the crystal's structure and ground state.", "A real form can lie above another if it is made at high pressure or temperature. DFT can also misrank two forms, as r²SCAN puts rutile above anatase, and hcp Co above bcc.", "r²SCAN puts the magnetic metals Cr, Fe and Co too low in energy beside many of their compounds, so one that has been made can seem unstable, most of all where that element is among its competing phases.", "r²SCAN can give a metal moments that are too large, or that the real one lacks, and can choose the wrong order."], "structure": {"cell": {"a": 5.621}, "sites": [["Fe", "4a", 0, 0, 0], ["Fe", "8c", 0.25, 0.25, 0.25], ["Si", "4b", 0.5, 0.5, 0.5]], "relaxed_in": "r²SCAN", "starting_structure": "a measured one from the Crystallography Open Database"}, "values": {"unscreened_plasma_energy_of_free_electrons_eV": 6.29, "lowest_plasmon_eV": 21.48, "interband_onset_eV": null, "reflectance_percent": {"450 nm": 55, "550 nm": 63, "633 nm": 63, "650 nm": 60}, "permittivity_at_633_nm": {"ε1": 6.9, "ε2": 43}, "interband_ε2": {"0.5 eV": 15, "0.75 eV": 6.1, "1 eV": 7.8, "1.25 eV": 11, "1.5 eV": 17, "2 eV": 42, "3 eV": 13, "5 eV": 5.5}, "colour_CIELAB": {"L*": 84, "a*": -3, "b*": 7, "C*": 8}, "sunlight_absorbed_by_an_opaque_piece_percent": 40, "daylight_through_a_10_nm_film_percent": 15, "absorption_of_a_small_sphere_in_water_um2_per_um3": {"400 to 700 nm": 14, "700 to 1350 nm": 6.9}, "mean_interband_ε2_from_800_to_2500_nm": 10}, "ground_state": {"method": "r²SCAN", "program": "dft", "energy_above_hull_meV_per_atom": 15, "magnetic_order": "ferromagnetic"}, "notes_on_the_results": {"notes": ["The mean ε₁ first rises through zero at 1.23 eV, but with an ε₂ of 13 that is too damped to count as a plasmon. The lowest zero that is sharp, or has little loss, is the plasmon at 21.48 eV.", "Up to 8 eV, the mean ε₂ of the transitions between bands has local peaks of 42 at 2.0 eV and 8.5 at 6.8 eV. It is already over 1 at 0.3 eV, the lowest energy that is looked at, so no onset is given. A clear window, in which it stays under 1 just above the plasmon, is looked for only where the plasmon lies under 5 eV.", "Between 0.5 and 5 eV, a small sphere of it in water absorbs with its most prominent peak at 4.84 eV, where its cross-section for each volume is 74 μm² per μm³ and ε is −0.98 + 5.9i. The sphere's plasmon needs ε₁ near −3.5 and a small ε₂.", "The remaining notes are on the crystal's structure and ground state.", "The crystal lies 15 meV per atom above another structure of this formula, one from our own calculations in space group Pm-3n."]}, "run_times": {"this_property": ["r²SCAN single point with independent-particle optics (4 atoms, 17×17×17 k-mesh, 31 empty bands, spin-polarised): 4.4 min on 4 vCPUs (AMD EPYC)."]}}